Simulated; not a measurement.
{"formula": "OsCl4F2", "space_group": "P-1", "property": "Bader charges", "method": {"name": "r²SCAN+rVV10, with Bader's analysis of the density", "program": "our DFT code", "known_error": "In our tests on over 100 crystals, our DFT code's and VASP's mean charges of an element differed by 0.01 e in the median, and by about 0.3 e at most, in perchlorates, where our DFT code's match a calculation with all the electrons."}, "notes": ["A Bader charge is not an oxidation state: in a salt it's usually smaller, and in an alloy it also counts how the atoms share the space.", "Our own script averages the atoms' charges, and gives any maximum of the density on a bond between two like atoms of a non-metal or metalloid to those atoms.", "Electrons between the atoms, as in an electride, count as an atom's unless the density has a maximum there.", "The values leave out spin–orbit coupling.", "The remaining notes are on the crystal's structure and ground state.", "The crystal's molecules are separate and have unpaired electrons, so the run could miss a gap that needs those to stay on their own molecules, or the molecules to distort or pair up.", "Without a U, r²SCAN+rVV10 can turn an insulating oxide or halide with moments into a metal.", "The magnetic orders were compared without spin–orbit coupling, which is strong on Os, and can change which is lowest.", "r²SCAN+rVV10 can give a metal moments that are too large, or that the real one lacks, and can choose the wrong order."], "structure": {"cell": {"a": 5.081, "b": 6.013, "c": 5.795, "alpha": 116.51, "beta": 113.32, "gamma": 92.14}, "sites": [["Os", "1a", 0, 0, 0], ["Cl", "2i", 0.1559, 0.6344, 0.8728], ["Cl", "2i", 0.4338, 0.2099, 0.4155], ["F", "2i", 0.1649, 0.0963, 0.8104]], "relaxed_in": "r²SCAN+rVV10", "starting_structure": "a calculated one from the Alexandria database"}, "values": {"mean_charges_e": {"Os": 2.15, "Cl": -0.26, "F": -0.56}, "mean_basin_volumes_Å3": {"Os": 11.6, "Cl": 25.1, "F": 14.2}}, "ground_state": {"method": "r²SCAN+rVV10", "program": "our DFT code", "energy_above_hull_meV_per_atom": 19, "magnetic_order": "ferromagnetic"}, "run_times": {"this_property": ["Our DFT code, r²SCAN+rVV10 single point with Bader charges (7 atoms, 720 k-points, spin-polarised): 62 s on 16 vCPUs (Intel Xeon)."]}}